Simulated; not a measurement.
{"formula": "VRhIrZn", "space_group": "Pmm2", "property": "magnetic moments under pressure", "method": {"name": "r²SCAN, from cells of slightly less and more volume with the shape and atoms relaxed, at 0 K", "program": "dft", "known_error": "In our tests of r²SCAN on three strongly magnetic metals, the net moment's fall with pressure was within 12% of the measured one in two of them, but three times too small in YFe₂, and in 29 crystals whose d ln m/d ln V was 1 or more, another meta-GGA found no magnetic order in half, and typically differed by a factor of two in the rest."}, "notes": ["The values leave out spin–orbit coupling.", "The remaining notes are on the crystal's structure and ground state.", "r²SCAN can give a metal moments that are too large, or that the real one lacks, and can choose the wrong order."], "caution": "The crystal's structure or ground state is in some doubt; see the notes after the results.", "values": {"log_moment_slope_with_log_volume": 1.45, "hydrostatic_bulk_modulus_GPa": 233}, "structure": {"cell": {"a": 2.916, "b": 5.892, "c": 6.302}, "sites": [["V", "2g", 0, 0.2247, 0], ["Rh", "1c", 0.5, 0, 0.2667], ["Rh", "1d", 0.5, 0.5, 0.2278], ["Ir", "1c", 0.5, 0, 0.7379], ["Ir", "1d", 0.5, 0.5, 0.7727], ["Zn", "2g", 0, 0.2698, 0.4961]], "relaxed_in": "r²SCAN", "starting_structure": "a calculated one from the Alexandria database"}, "ground_state": {"method": "r²SCAN", "program": "dft", "energy_above_hull_meV_per_atom": 56, "magnetic_order": "ferromagnetic", "kind_of_order_is_decided_in_this_method": false}, "notes_on_the_results": {"notes": ["With 2% less and more volume (steps of 0.02 in ln V), and the shape and atoms relaxed, in the same magnetic order, the pressure changes by +4.89 and −4.42 GPa, which is a bulk modulus of 233 GPa. Each 1% of volume changes a by 0.31%, b by 0.29% and c by 0.39%.", "The integral of the spin density's size, which is 0.28 μB per atom, changes by −2.75% when squeezed and by +3.04% when stretched, so d ln m/d ln V is 1.45. The net moment changes by −0.013 and +0.015 μB per formula unit.", "The remaining notes are on the crystal's structure and ground state.", "The crystal's relaxation began in space group P4mm with 4 atoms in the primitive cell, and didn't keep that symmetry.", "The magnetic order is undecided, since the lowest states are too close to rank with confidence."]}, "run_times": {"this_property": ["r²SCAN relaxation in a fixed cell, 6 runs (16 atoms, 432 k-points, spin-polarised): from 45 s (2 steps) to 2.4 min (3 steps) on 16 vCPUs, summing to 11 min."]}}